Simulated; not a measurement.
{"formula": "W3Mo", "space_group": "P4/mmm", "property": "electron–phonon coupling and superconductivity", "method": {"name": "Harmonic phonons and their coupling to the electrons by linear response in PBEsol, with spin–orbit coupling, and then the isotropic Eliashberg equations, with an assumed μ* of 0.13, the conventional value (arXiv:cond-mat/9604124), which we take at the phonons' root mean square energy", "program": "dft", "known_error": "In our tests on 11 heavy superconductors it gave 0.4 to 3.4 times the measured transition temperatures, and typically 0.8 times."}, "notes": ["The mesh of phonons stands for a supercell 13 Å wide. The electrons' smearing of 0.4 eV, with which the phonons were calculated, can hide a weak charge-density wave. For the sums over the Fermi surface, the phonons and their coupling were interpolated onto a much denser mesh.", "A transition temperature of zero means that none was found down to 0.1 K.", "It's in PBEsol since the DFT code's linear response in r²SCAN doesn't take spin–orbit coupling."], "caution": "Some of these results are doubtful; see the notes after them.", "structure": {"cell": {"a": 4.475, "c": 3.164}, "sites": [["W", "1a", 0, 0, 0], ["W", "2e", 0, 0.5, 0.5], ["Mo", "1c", 0.5, 0.5, 0]], "relaxed_in": "r²SCAN", "starting_structure": "a calculated one from the Alexandria database"}, "values": {"electron_phonon_coupling_lambda": 0.3, "lambda_by_the_element_that_moves": {"W": 0.22, "Mo": 0.08}, "three_lowest_branches_share_of_lambda_percent": 24, "most_strongly_coupled_share_of_the_zone_that_gives_half_of_lambda_percent": 35, "superconducting_temperature_K": 0.0, "superconducting_temperature_at_other_mu_star_K": {"0.10": 0, "0.16": 0}, "superconducting_temperature_anisotropic_K": 0.0, "sommerfeld_coefficient_with_phonon_enhancement_mJ_per_K2_per_mol_of_formula_units": 5.4, "states_of_both_spins_at_fermi_level_per_eV_per_atom": 0.44, "plasma_energy_eV": 7.2, "root_mean_square_fermi_speed_1e6_m_per_s": 0.83, "coupling_weighted_logarithmic_mean_phonon_energy_meV": 20, "coupling_weighted_root_mean_square_phonon_energy_meV": 22, "lambda_times_mean_square_phonon_energy_meV2": 140, "phonon_energy_below_which_half_of_lambda_lies_meV": 21, "highest_phonon_energy_meV": 33}, "ground_state": {"method": "r²SCAN", "program": "dft", "energy_above_hull_meV_per_atom": 3, "magnetic_order": "none"}, "notes_on_the_results": {"notes": ["The values aren't for the structure given, but for the one to which it relaxes again in PBEsol without spin–orbit coupling, where its volume is 1.5% smaller.", "The density of states is averaged over much less than 0.1 eV, and a mean over that range differs from it.", "With an eighth of the points on the mesh for the Fermi surface, λ comes out 5% lower. That is usually mostly the coarser mesh's own error, and no error bar. The full mesh's density of states is within 3% of the converged one. The phonons' own mesh wasn't refined. At q = (0.5, 0, 0), q = (0.5, 0, 0.5), q = (0.5, 0.5, 0) and q = (0.5, 0.5, 0.5) in the reciprocal axes of the cell that is given, where a distortion would double the primitive cell, the phonons are merely interpolated, so an instability there could be missed."]}, "run_times": {"this_property": ["PBEsol single point (4 atoms, 175 k-points): 4 s on 4 vCPUs (AMD EPYC).", "PBEsol relaxation, 2 runs (4 atoms): 9 s (588 k-points, 6 steps) and 18 s (3,328 k-points, 5 steps) on 4 vCPUs (AMD EPYC).", "PBEsol+SOC DFPT electron–phonon coupling with its ground state, Boltzmann resistivity and Eliashberg equations (4 atoms, 972 k-points, 36-point q-mesh, 18,432-point fine k- and q-mesh): 79 min on 60 vCPUs (Intel Xeon).", "Together these used 79 vCPU-hours."]}}